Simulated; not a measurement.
{"formula": "Na2Y2O(BO3)2", "space_group": "P2_1/c", "property": "refractive index and optical absorption", "method": {"name": "r²SCAN by independent particles, moved to HSE06's gap, without excitons, local fields, phonons or spin–orbit coupling", "program": "dft", "known_error": "In our tests on 54 crystals with direct gaps over 1.2 eV, it missed the refractive index measured below the gap by 3% on average, while Abbe numbers were about a quarter too high, and absorption near the edge was often only half the measured."}, "notes": ["The onsets share the error of HSE06's gap. In our tests on 19 crystals other than halides to which it gave over 6 eV, HSE06 missed the measured gap, mostly an edge of absorption, by 0.65 eV on average, and was usually too narrow.", "The remaining notes are on the crystal's structure and ground state.", "The gap in r²SCAN is typically 20 to 30% too narrow, by our tests."], "values": {"refractive_index_at_long_wavelengths": 1.73, "electronic_permittivity": 3.01, "refractive_index_at_589_nm": 1.75, "refractive_index_at_589_nm_by_polarisation": {"at 58° from c": 1.74, "along b": 1.75, "at 30° from a": 1.77}, "birefringence_at_long_wavelengths": 0.029, "birefringence_at_589_nm": 0.03, "abbe_number": 57, "onset_of_direct_absorption_at_1_per_μm_eV": 6.45, "onset_above_band_gap_eV": 0.27, "onset_of_direct_absorption_at_10_per_μm_eV": 7.28, "direct_absorption_at_589_nm_per_μm": 0, "efficiency_of_an_ideal_solar_cell_0.5_μm_thick_by_direct_absorption_percent": 0.0}, "structure": {"cell": {"a": 10.571, "b": 6.221, "c": 10.218, "beta": 117.8}, "sites": [["Na", "4e", 0.0237, 0.0581, 0.261], ["Na", "4e", 0.1101, 0.7318, 0.0484], ["Y", "4e", 0.3161, 0.0811, 0.9128], ["Y", "4e", 0.484, 0.5403, 0.1822], ["B", "4e", 0.1837, 0.2477, 0.5805], ["B", "4e", 0.2914, 0.6522, 0.851], ["O", "4e", 0.1019, 0.1648, 0.9438], ["O", "4e", 0.1301, 0.1468, 0.6629], ["O", "4e", 0.1832, 0.7549, 0.3659], ["O", "4e", 0.3325, 0.2373, 0.1338], ["O", "4e", 0.3492, 0.7422, 0.2709], ["O", "4e", 0.3508, 0.0431, 0.4135], ["O", "4e", 0.4737, 0.6243, 0.5969]], "relaxed_in": "r²SCAN", "starting_structure": "a measured one from the Crystallography Open Database"}, "ground_state": {"method": "r²SCAN", "program": "dft", "energy_above_hull_meV_per_atom": 0, "magnetic_order": "none"}, "notes_on_the_results": {"notes": ["Every transition is moved up by 1.07 eV, which makes the least direct gap 6.21 eV, as in HSE06. The band gap in HSE06 is 6.19 eV, and without phonons nothing is absorbed between the two.", "The transition across r²SCAN's least direct gap, at Γ, is forbidden or nearly so: its Kane energy 2|p|²/m is under 0.01 eV. The first transition at that point whose mean Kane energy is 1 eV or more lies 1.59 eV higher.", "Some polarisation reaches 1 per μm at 6.41 eV, and at 6.75 eV all of them do, a spread of 0.33 eV. The first polarisation lies nearly perpendicular to the bc plane and the last at 8° from c, 77° apart.", "Up to 13 eV, the mean ε₂, smoothed by 0.1 eV, has a peak of 4.7 at 10.3 eV."]}, "run_times": {"this_property": ["HSE06 single point with band energies (52 atoms, 12 k-points, bands at 7 k-points): 54 s on 16 vCPUs (AMD EPYC).", "r²SCAN single point with independent-particle optics (52 atoms, 32 k-points, 16-point k-mesh for the optics, 352 bands, k·p interpolation between the k-points): 56 s on 16 vCPUs (AMD EPYC).", "r²SCAN single point with independent-particle optics (52 atoms, 32 k-points, 1 k-point for the optics, 130 empty bands): 27 s on 16 vCPUs (AMD EPYC).", "Together these used 37 vCPU-minutes."]}}